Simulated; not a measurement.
{"formula": "Ba2LaUS6", "space_group": "P2_1/c", "property": "effective masses", "method": {"name": "r²SCAN+rVV10 without spin–orbit coupling or phonons, as the bare bands' conductivity masses, averaged over each edge's carriers at 300 K", "program": "The DFT code and BoltzTraP2 26.3.1"}, "notes": ["A carrier's mass is the harmonic mean over directions.", "The distance to the next band is the least at one k-point, among the states within 0.1 eV of the edge.", "The moments are held in their order, which a real crystal may have lost at 300 K. Another order, even of nearly the same energy, can halve or double a heavy mass.", "Values are capped at 50 mₑ. A heavier mass is only rough, and the interpolation's noise can make it far too light.", "In reality an actinide's 5f bands are much changed by spin–orbit coupling and by correlation, which are left out, so the figures for any edge that is made of them are only a rough guide.", "The remaining notes are on the crystal's structure and ground state.", "A partly filled 5f shell has several states in r²SCAN, and a calculation can end in one that is up to 0.1 eV per atom above the lowest, with another gap and another ranking of the magnetic orders.", "The ground state's moments on uranium are the spins alone, without the orbital moments that spin–orbit coupling brings. The real moments on uranium, and their order, may be quite different, or they may vanish.", "r²SCAN puts the filled 5f levels of uranium too high and the empty ones too low, so the real gap may be much wider than r²SCAN's.", "With spin–orbit coupling a gap in r²SCAN+rVV10 is usually too narrow, so it needn't be nearer the real one than the gap without.", "r²SCAN+rVV10 can choose the wrong magnetic order, or give one to a crystal that really has none."], "caution": "Some of these results are doubtful; see the notes after them.", "structure": {"cell": {"a": 7.246, "b": 7.596, "c": 12.686, "beta": 124.65}, "sites": [["Ba", "4e", 0.2698, 0.0673, 0.7499], ["La", "2a", 0, 0, 0], ["U", "2d", 0.5, 0, 0.5], ["S", "4e", 0.1626, 0.0284, 0.2613], ["S", "4e", 0.2578, 0.6889, 0.0495], ["S", "4e", 0.3683, 0.2112, 0.0535]], "relaxed_in": "r²SCAN+rVV10", "starting_structure": "a calculated one from the Alexandria database"}, "values": {"electron_mass_mₑ": 7.6, "electron_masses_by_direction_mₑ": {"at 20° from the normal to the bc plane": 4.7, "along b": 6.0, "at 20° from c": "over 50"}, "electron_density_of_states_mass_mₑ": 6.9, "effective_density_of_conduction_states_at_300_K_per_cm3": 4.6e+20, "distance_to_the_next_conduction_band_of_its_spin_eV": 0.0, "hole_mass_mₑ": "over 50", "hole_masses_by_direction_mₑ": {"at 21° from the normal to the bc plane": "over 50", "along b": "over 50", "along [10−1]": "over 50"}, "hole_density_of_states_mass_mₑ": 25, "effective_density_of_valence_states_at_300_K_per_cm3": 3.2e+21, "distance_to_the_next_valence_band_of_its_spin_eV": 0.0}, "ground_state": {"method": "r²SCAN+rVV10", "program": "dft", "energy_above_hull_meV_per_atom": 0, "magnetic_order": "antiferromagnetic"}, "notes_on_the_results": {"notes": ["Electrons: 4.67 mₑ at 20° from the normal to the bc plane, 5.96 along b and 69 at 20° from c, with a harmonic mean of 7.57. Their density-of-states mass, with all bands and valleys, is 6.91 mₑ. At the edge's own wavevector, the next band of its spin lies 0.06 eV higher. Among the states within 0.1 eV of the edge, that vertical distance falls to zero.", "Holes: 2500 mₑ at 21° from the normal to the bc plane, 5300 along b and 22000 along [10−1], with a harmonic mean of 4700. Their density-of-states mass, with all bands and valleys, is 25.1 mₑ. At the edge's own wavevector, the next band of its spin lies 0.01 eV lower. Among the states within 0.1 eV of the edge, that vertical distance falls to zero.", "HSE06 puts a band edge in another valley, so the masses may differ from these.", "The gap of these bands, 1.45 eV, is well under HSE06's, 2.71, so their edges may be other states than the real ones, or have other shapes.", "The magnetic cell is twice as large as the crystal's primitive cell. That folds the bands, so the next band can be the same one, brought from another wavevector.", "The remaining notes are on the crystal's structure and ground state.", "The spins lie 7.2 Å or more apart and hardly couple, so they would be paramagnetic at all but the lowest temperatures.", "The ground state's band edges weren't searched for again with spin–orbit coupling, so its gap with that may be too wide."], "on_the_method": {"known_error": "We have no test on magnets or on bands as narrow as its electrons' and holes', whose masses depend strongly on the functional, and whose real carriers often hop as small polarons."}}, "run_times": {"this_property": ["r²SCAN+rVV10 single point with band energies, 7 runs (40 atoms, 36 k-points, spin-polarised): from 94 s (bands at 20 k-points) to 8.4 min (bands at 160 k-points) on 16 vCPUs, summing to 29 min.", "BoltzTraP2, band interpolation and Boltzmann transport (40 atoms, 36 bands, 227 irreducible k-points): 8 s on 4 vCPUs (AMD EPYC).", "Together these used 7.7 vCPU-hours."]}}